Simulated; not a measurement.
{"formula": "WMoCr2", "space_group": "P4/mmm", "property": "plasma frequency and Fermi velocity", "method": {"name": "r²SCAN", "program": "The DFT code and BoltzTraP2 26.3.1", "known_error": "In our tests on 28 metals, its plasma frequencies missed the measured ones by 13% in the median and were mostly too high, most of all in the magnets Fe and FeSn, at 1.7 and 2.6 times the measured."}, "notes": ["BoltzTraP2 interpolated the bands from 6072 irreducible k-points. The sums over the Fermi surface are at 300 K, without spin–orbit coupling. The plasma frequency is Drude's, unscreened. All electrons are taken to have one mean free path λ, which isn't calculated. Correlations that make electrons heavier are left out.", "These are the figures of the magnetic order that is given, and can change much with that order.", "The remaining notes are on the crystal's structure and ground state.", "r²SCAN puts the magnetic metals Cr, Fe and Co too low in energy beside many of their compounds, so one that has been made can seem unstable, most of all where that element is among its competing phases."], "caution": "The crystal's structure or ground state is in some doubt; see the notes after the results.", "values": {"plasma_frequency_eV": 5.77, "rms_fermi_velocity_1e5_m_per_s": 6.2, "resistivity_times_mean_free_path_1e-16_ohm_m2": 9.67, "lowest_plasma_frequency_eV": 5.63, "highest_plasma_frequency_eV": 5.85, "resistivity_times_mean_free_path_along_best_axis_1e-16_ohm_m2": 9.52, "resistivity_times_mean_free_path_along_worst_axis_1e-16_ohm_m2": 9.99, "spin_polarisation_of_current_percent": -21}, "structure": {"cell": {"a": 3.009, "c": 6.02}, "sites": [["W", "1a", 0, 0, 0], ["Mo", "1b", 0, 0, 0.5], ["Cr", "2h", 0.5, 0.5, 0.2507]], "relaxed_in": "r²SCAN", "starting_structure": "a calculated one from the Alexandria database"}, "ground_state": {"method": "r²SCAN", "program": "dft", "energy_above_hull_meV_per_atom": 167, "magnetic_order": "ferrimagnetic", "kind_of_order_is_decided_in_this_method": false}, "notes_on_the_results": {"notes": ["The plasma frequency is 5.85 eV in the ab plane and 5.63 along c, with a root mean square of 5.77.", "The resistivity times λ is 9.52 × 10⁻¹⁶ Ω m² in the ab plane and 9.99 along c, with a harmonic mean of 9.67.", "The mean plasma frequency is 3.64 eV for the majority spin and 4.48 eV for the minority spin, which add in squares. In these sums the two spins have 0.19 and 0.27 states per eV and atom, with root-mean-square velocities of 6.08 and 6.28 × 10⁵ m/s. With one relaxation time, the current's spin polarisation is 21%, in favour of the minority spin.", "The remaining notes are on the crystal's structure and ground state.", "DFT often gives a metal weak moments that the real one lacks, so this one's may not be real."]}, "run_times": {"this_property": ["r²SCAN single point with band energies, 15 runs (4 atoms, 3,872 k-points, spin-polarised): from 12 s (bands at 1,012 k-points) to 37 s (bands at 1,088 k-points) on 16 vCPUs, summing to 5.0 min.", "BoltzTraP2, band interpolation and Boltzmann transport, 4 runs (4 atoms): from 16 s (11 bands, 354 irreducible k-points) to 44 s (11 bands, 2,176 irreducible k-points) on 4 vCPUs (AMD EPYC), summing to 93 s.", "BoltzTraP2, band interpolation and Boltzmann transport (4 atoms, 11 bands, 6,072 irreducible k-points): 2.8 min on 32 vCPUs (AMD EPYC).", "Together these used 3.0 vCPU-hours."]}}